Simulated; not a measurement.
{"formula": "Fe4Zn", "space_group": "I4/m", "property": "orbital make-up of the electronic states", "method": {"name": "r²SCAN, with Löwdin's projections of the states", "program": "our DFT code", "known_error": "In our tests on 61 crystals, our DFT code and VASP agreed within 0.05 eV on a centre and 1 point on a share nine times in ten, but another choice of orbitals often changes a share by 10 to 60% of itself, and typically moves a centre by 0.1 eV, or by 0.3 for an early metal's d and 0.7 for a metal's p."}, "notes": ["Our DFT code projects the states on free atoms' orbitals, made orthogonal by Löwdin's method, and our own script averages over energy, so counts and shares are approximate.", "A shell's centre is the mean energy of the middle 80% of its filled states, over all its element's atoms, and its marks are the means around their 10% and 90% points. Its count includes its share of the bonds, so a formally empty shell has one too.", "In our tests against measurement (in arXiv:1505.05245 and arXiv:2007.11150), r²SCAN put the d states of Zn and Cd 1.6 to 3.2 eV too high.", "Energies are from the Fermi level, and states are counted down to −12 eV, or −17 for Zn 3d. A shell may have gaps between its marks, so its centre is a mean and needn't be a level. Weight in a distant band can pull a mark far out, and the centre too.", "Densities of states are of both spins, and are converged to about 5%, except beside narrow peaks and in dips. Those at the Fermi level are averaged over about 0.1 eV, so beside a steep edge they take in its tail.", "The rest of the states lies in shells that aren't named, such as most elements' outer s, or in no orbital, as between the atoms. Most metals' empty p shells aren't projected on, so their neighbours' counts and shares take in part of that weight.", "The remaining notes are on the crystal's structure and ground state.", "r²SCAN puts the magnetic metals Cr, Fe and Co too low in energy beside many of their compounds, so one that has been made can seem unstable, most of all where that element is among its competing phases.", "r²SCAN can give a metal moments that are too large, or that the real one lacks, and can choose the wrong order."], "caution": "The crystal's structure or ground state is in some doubt; see the notes after the results.", "structure": {"cell": {"a": 6.367, "c": 2.995}, "sites": [["Fe", "8h", 0.1944, 0.399, 0], ["Zn", "2a", 0, 0, 0]], "relaxed_in": "r²SCAN", "starting_structure": "a calculated one from the Alexandria database"}, "values": {"filled_shells": {"Fe 3d": {"electrons_per_atom": 6.8, "centre_eV": -2.62, "lower_mark_eV": -4.6, "upper_mark_eV": -0.9}, "Zn 3d": {"electrons_per_atom": 9.9, "centre_eV": -7.51, "lower_mark_eV": -7.7, "upper_mark_eV": -7.0}}, "states_at_the_fermi_level_per_eV_per_atom": 0.57, "mean_states_per_eV_per_atom_in_ranges_from_the_fermi_level": {"−1.5 to 0 eV": 0.96, "−0.3 to 0 eV": 0.52, "0 to 0.3 eV": 0.68, "0 to 1.5 eV": 0.6}, "shares_at_the_fermi_level_percent": {"Fe 3d": 79, "Zn 3d": 1, "the rest": 21}, "states_at_the_fermi_level_per_eV_per_atom_of_its_element": {"Fe 3d": 0.56, "Zn 3d": 0.019}}, "ground_state": {"method": "r²SCAN", "program": "our DFT code", "energy_above_hull_meV_per_atom": 31, "magnetic_order": "ferromagnetic"}, "notes_on_the_results": {"notes": ["Within 1.5 eV of the Fermi level the density of states, per eV and atom and averaged over about 0.1 eV, is highest (1.58) at −1.25 eV. Within 1.5 eV of the Fermi level it is lowest (0.42) at +1.00 eV.", "The remaining notes are on the crystal's structure and ground state.", "The crystal's relaxation moved far from the starting structure."]}, "run_times": {"this_property": ["Our DFT code, r²SCAN single point with density of states (5 atoms, 13×13×13 k-mesh, 24×24×24 k-mesh for the density of states, spin-polarised): 89 s on 16 vCPUs (Intel Xeon)."]}}